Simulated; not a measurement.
{"formula": "C16H28Co2N2O22P4", "space_group": "P-1", "property": "effective masses", "method": {"name": "r²SCAN+rVV10 without spin–orbit coupling or phonons, as the bare bands' conductivity masses, averaged over each edge's carriers at 300 K", "program": "The DFT code and BoltzTraP2 26.3.1"}, "notes": ["A carrier's mass is the harmonic mean over directions.", "The distance to the next band is the least at one k-point, among the states within 0.1 eV of the edge.", "The moments are held in their order, which a real crystal may have lost at 300 K. Another order, even of nearly the same energy, can halve or double a heavy mass.", "Values are capped at 50 mₑ. A heavier mass is only rough, and the interpolation's noise can make it far too light.", "Coordinates of k are in the reciprocal axes of the conventional cell.", "The remaining notes are on the crystal's structure and ground state.", "Without a U, the gap in r²SCAN+rVV10 of a compound with moments on an open d shell can be several times too narrow.", "r²SCAN+rVV10 can choose the wrong magnetic order, or give one to a crystal that really has none."], "caution": "Some of these results are doubtful; see the notes after them.", "values": {"electron_mass_mₑ": 6.6, "electron_masses_by_direction_mₑ": {"at 3° from b": 2.8, "at 22° from the normal to the bc plane": 10, "normal to the ab plane": "over 50"}, "electron_density_of_states_mass_mₑ": 6.1, "effective_density_of_conduction_states_at_300_K_per_cm3": 3.8e+20, "conduction_bottom_at": "zone-boundary point k = (0.5, 0, 0)", "distance_to_the_next_conduction_band_of_its_spin_eV": 0.13, "hole_mass_mₑ": "over 50", "hole_masses_by_direction_mₑ": {"at 3° from [110]": "over 50", "at 19° from [1−10]": "over 50", "normal to the ab plane": "over 50"}, "hole_density_of_states_mass_mₑ": 29, "effective_density_of_valence_states_at_300_K_per_cm3": 3.9e+21, "valence_top_at": "zone-boundary point k = (0, 0.5, −0.5)", "distance_to_the_next_valence_band_of_its_spin_eV": 0.02}, "structure": {"cell": {"a": 7.074, "b": 9.157, "c": 11.841, "alpha": 92.11, "beta": 109.42, "gamma": 109.62}, "sites": [["N", "2i", 0.0305, 0.3935, 0.1381], ["H", "2i", 0.0095, 0.987, 0.1573], ["H", "2i", -0.0112, 0.5178, 0.3913], ["H", "2i", 0.0172, 0.4473, 0.2119], ["H", "2i", 0.2044, 0.6446, 0.6796], ["H", "2i", 0.2708, 0.1157, 0.9175], ["H", "2i", 0.2421, 0.9307, 0.0698], ["H", "2i", 0.2718, 0.7747, 0.9006], ["H", "2i", 0.281, 0.0348, 0.4579], ["H", "2i", 0.3008, 0.3997, 0.7205], ["H", "2i", 0.3376, 0.5549, 0.1781], ["H", "2i", 0.4023, 0.4052, 0.0227], ["H", "2i", 0.4691, 0.881, 0.7404], ["H", "2i", 0.4095, 0.8193, 0.2496], ["H", "2i", 0.4419, 0.2456, 0.2823], ["Co", "2i", 0.1015, 0.2733, 0.4563], ["C", "2i", 0.0824, 0.2267, 0.9615], ["C", "2i", 0.1171, 0.1298, 0.8713], ["C", "2i", 0.11, 0.8241, 0.0169], ["C", "2i", 0.1306, 0.1983, 0.756], ["C", "2i", 0.1316, 0.7398, 0.9263], ["C", "2i", 0.2172, 0.4475, 0.1199], ["C", "2i", 0.2477, 0.3648, 0.0327], ["C", "2i", 0.5012, 0.5344, 0.5604], ["P", "2i", 0.1336, 0.8016, 0.3446], ["P", "2i", 0.2297, 0.075, 0.6807], ["O", "2i", 0.047, 0.5866, 0.6528], ["O", "2i", 0.0944, 0.7228, 0.4496], ["O", "2i", 0.0963, 0.9061, 0.6765], ["O", "2i", 0.2186, 0.7205, 0.2713], ["O", "2i", 0.2369, 0.1291, 0.5621], ["O", "2i", 0.2817, 0.3568, 0.7922], ["O", "2i", 0.2914, 0.9786, 0.3876], ["O", "2i", 0.3407, 0.4641, 0.588], ["O", "2i", 0.3389, 0.3459, 0.3782], ["O", "2i", 0.4647, 0.1063, 0.7718], ["O", "2i", 0.4726, 0.7798, 0.7597]], "relaxed_in": "r²SCAN+rVV10", "starting_structure": "a measured one from the Crystallography Open Database"}, "ground_state": {"method": "r²SCAN+rVV10", "program": "dft", "energy_above_hull_meV_per_atom": 158, "magnetic_order": "antiferromagnetic"}, "notes_on_the_results": {"notes": ["Electrons, whose edge lies at the zone-boundary point k = (0.5, 0, 0): 2.81 mₑ at 3° from b, 10.2 at 22° from the normal to the bc plane and 490 normal to the ab plane, with a harmonic mean of 6.57. Their density-of-states mass, with all bands and valleys, is 6.14 mₑ. At the edge's own wavevector, the next band of its spin lies 0.36 eV higher. Among the states within 0.1 eV of the edge, that vertical distance falls to about 0.13 eV.", "The valence band comes within 0.02 eV of its top at the zone-boundary point k = (0.5, 0, 0) too.", "Holes, whose edge lies at the zone-boundary point k = (0, 0.5, −0.5): 1900 mₑ at 3° from [110], 2800 at 19° from [1−10] and 27000 normal to the ab plane, with a harmonic mean of 3300. Their band comes within 0.02 eV of that edge at the zone-boundary point k = (0.5, 0, 0), where the gap counts as direct. Their density-of-states mass, with all bands and valleys, is 28.7 mₑ. At the edge's own wavevector, the next band of its spin lies 0.02 eV lower. Among the states within 0.1 eV of the edge, that vertical distance is no smaller.", "The gap of these bands, 1.50 eV, is well under HSE06's, 3.47, but HSE06 can overstate the gaps of such compounds, so either may be the nearer.", "The remaining notes are on the crystal's structure and ground state.", "Its volume ends 5% smaller than in the measured structure from which it began. The calculation leaves out thermal and zero-point expansion."], "on_the_method": {"known_error": "We have no test on magnets or on bands as narrow as its electrons' and holes', whose masses depend strongly on the functional, and whose real carriers often hop as small polarons."}}, "run_times": {"this_property": ["r²SCAN+rVV10 single point with band energies, 6 runs (74 atoms, 72 k-points, spin-polarised): from 2.8 min (bands at 1 k-point) to 11 min (bands at 320 k-points) on 16 vCPUs (AMD EPYC), summing to 40 min.", "BoltzTraP2, band interpolation and Boltzmann transport (74 atoms, 10 bands, 382 irreducible k-points): 5 s on 4 vCPUs (AMD EPYC).", "Together these used 11 vCPU-hours."]}}